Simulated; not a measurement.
{"material": "amorphous La₅₈Si₄₂ oxide", "nominal_atomic_percent": {"La": 21.4, "O": 63.1, "Si": 15.5}, "how_its_cells_were_made": "The learned potential PET-MAD-S 1.6 cooled 6 melts of about 102 atoms (starting temperature 3800 to 4100 K) at 84 to 90 K/ps, with its pressure corrected to DFT's, to 45% of their starting temperature, and then to 300 K in a few ps. VASP, in r²SCAN+rVV10 without spin, then relaxed each glass's atoms and volume at 0 K. Springs kept the hot anions from pairing. So fast a quench leaves more disorder than a real glass has, and the composition may really crystallise or unmix.", "cell": "Number 3 of 6. One cell's values scatter about the glass's.", "atoms_in_the_cell": {"La": 22, "O": 65, "Si": 16}, "structure": {"method": "A learned potential's quench, last relaxed in r²SCAN+rVV10 by our DFT code.", "cubic_cell_side_angstrom": 11.421, "positions_angstrom": {"La": [[2.23, 6.93, 3.11], [6.22, 0.69, 8.38], [5.79, 9.72, 3.06], [2.08, 7.45, 8.9], [9.94, 5.77, 8.89], [10.7, 2.07, 8.36], [4.31, 6.57, 0.38], [10.65, 4.56, 2.35], [1.51, 3.77, 5.61], [5.51, 5.55, 8.56], [8.81, 1.16, 4.77], [4.8, 1.62, 0.68], [11.37, 7.5, 0.52], [2.29, 11.05, 9.52], [7.79, 7.19, 0.4], [1.7, 4.06, 10.53], [8.05, 3.49, 10.81], [4.92, 2.64, 5.28], [3.94, 9.67, 6.46], [8.04, 11.25, 0.29], [6.17, 6.16, 4.04], [10.72, 7.71, 5.33]], "O": [[3.74, 4.91, 5.55], [6.89, 2.11, 6.6], [1.72, 0.3, 2.92], [3.89, 6.99, 7.32], [4.29, 2.81, 2.95], [6.99, 2.71, 1.36], [3.8, 8.74, 1.94], [9.24, 9.13, 1.31], [2.64, 1.86, 4.91], [0.16, 2.97, 0.88], [6.91, 2.35, 3.98], [9.36, 6.06, 6.37], [11.03, 4.21, 7.18], [1.96, 4.34, 3.16], [3.61, 1.8, 9.86], [3.22, 11.07, 0.44], [9.6, 5.73, 0.56], [6.35, 7.59, 2.15], [9.21, 2.63, 2.88], [1.38, 9.5, 1.52], [6.47, 4.68, 6.08], [1.74, 10.86, 5.35], [9.13, 8.39, 3.92], [7.78, 4.06, 8.32], [3.34, 3.77, 0.79], [3.54, 5.65, 9.82], [6.04, 11.12, 1.34], [2.14, 3.11, 8.03], [11.23, 1.45, 5.58], [10.31, 3.74, 9.78], [6.55, 8.22, 5.18], [9.55, 7.9, 10.08], [0.84, 0.4, 7.72], [6.63, 5.38, 10.72], [2.95, 8.64, 10.89], [9.59, 1.5, 11.05], [9.96, 10.22, 8.77], [7.2, 10.13, 9.75], [1.68, 6.49, 5.78], [11.29, 0.26, 1.06], [6.46, 8.29, 7.85], [3.91, 7.52, 4.81], [10.88, 4.69, 4.67], [4.06, 11.11, 4.25], [0.46, 9.13, 10.12], [8.88, 3.45, 5.95], [4.78, 10.07, 8.83], [11.4, 6.94, 2.98], [8.62, 9.19, 6.68], [6.73, 1.53, 10.44], [0.69, 1.47, 10.25], [3.93, 1.04, 7.38], [4.25, 5.47, 2.6], [0.53, 6.04, 9.94], [1.94, 6.33, 0.92], [8.3, 10.79, 3.14], [5.79, 7.9, 10.31], [6.33, 10.51, 6.39], [11.03, 7.89, 7.91], [2.3, 9.47, 7.82], [8.89, 0.5, 7.22], [10.9, 10.2, 3.17], [4.83, 3.35, 8.04], [10.74, 10.33, 6.15], [7.71, 4.78, 2.92]], "Si": [[9.5, 10.44, 7.24], [3.32, 6.45, 5.9], [7.45, 3.62, 6.8], [7.64, 3.16, 2.76], [10.0, 4.64, 6.0], [9.36, 9.57, 2.89], [0.49, 0.11, 6.19], [3.4, 4.04, 2.41], [7.0, 9.04, 6.47], [0.62, 10.81, 2.18], [11.14, 1.61, 0.13], [2.95, 9.53, 0.82], [2.61, 0.38, 4.29], [10.6, 8.79, 9.21], [6.02, 9.11, 9.28], [3.56, 2.37, 8.32]]}}, "density": {"method": "The volume that VASP's r²SCAN+rVV10 gave after the learned potential's quench.", "known_error": "It was 4% from the measured density (root mean square) in 45 oxide glasses and dense films.", "g_per_cm3": 5.07}, "thermal_conductivity": {"method": "Calculated by the harmonic theory of Allen and Feldman, in r²SCAN+rVV10 without spin, by our plane-wave PAW DFT code. That relaxed the cell's atoms again at its volume, to 0.003 eV/Å, and found its force constants by perturbation theory, at 500 eV and Γ. They were interpolated to 4×4×4 wavevectors, with the long-ranged forces of the Born charges. A mode's diffusivity sums its couplings to the others by the heat flux, and we gave that sum's delta function a Gaussian's standard deviation of 1 meV, which is four spacings of the lower half of the modes. The modes have Bose–Einstein statistics, and the structure is frozen at every temperature. Anharmonicity, the long free paths of sound waves, any electrons' heat and a film's interfaces are left out.", "known_error": "It usually reads low, and it failed its check on films. For about 55 bulk oxide glasses at room temperature, it gave a median 0.8 of the measured value, and 0.65 to 1.1 for eight in ten. About a quarter of those were measured as diffusivities, which we multiplied by our own heat capacities. For 19 oxide and nitride films the median was 0.8 too, but that range was 0.5 to 1.6, and it predicted the changes between one laboratory's films no better than assuming none. In–Zn and In–Ga–Zn oxides read 0.45 to 0.75, and no oxide of Hf or Zr could be checked. Other temperatures are nearly unchecked, and the cold values can be much lower still, as Si₃N₄'s was at 100 K.", "at_300_k_w_per_m_k": 0.649, "along_x_y_and_z_at_300_k_w_per_m_k": [0.656, 0.626, 0.666], "by_temperature_w_per_m_k": {"100 K": 0.368, "150 K": 0.483, "200 K": 0.56, "250 K": 0.612, "300 K": 0.649, "400 K": 0.697, "500 K": 0.724, "600 K": 0.741}}, "dielectric_response": {"method": "Perturbation theory in r²SCAN+rVV10 by our DFT code, on a shifted 2×2×2 mesh, with the ions' part from the harmonic modes at Γ. One soft mode can dominate that part in a cell.", "known_error": "These weren't themselves checked against measurements. In 356 oxide cells both constants were a median 2% above those of a method in VASP, whose static constant erred by about 25% against measured oxides. That one was 1.6 to 1.8 times too high for five of nine films with much La or Zr, and only 0.4 to 0.6 of the four highest measured constants, those of Nb₂O₅, SrTa₂O₆, LaLuO₃ and a bismuth borate.", "electronic_dielectric_constant": 3.5, "static_dielectric_constant": 17.4, "mean_born_charges_e": {"La": 4.03, "O": -2.15, "Si": 3.19}}, "run_times": ["r²SCAN+rVV10 relaxation, perturbation theory with a field and Allen–Feldman sums in our DFT code (103 atoms): 782 s on 16 vCPUs (AMD EPYC)."]}